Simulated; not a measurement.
{"formula": "BiOF", "space_group": "P4/nmm", "property": "Raman spectrum", "method": {"name": "harmonic modes at Γ, from force constants, Born charges and Raman tensors by perturbation theory in r²SCAN, with Placzek's formula for a powder's areas at 532 nm and 300 K, off resonance", "program": "Our DFT code, with our own scripts for the modes, their symmetries and their areas", "known_error": "In our tests on 40 insulators, half of 110 measured Raman lines were met within 1.4%, and nine in ten within 7%; the line of largest area was the one that is measured strongest in 8 of 10 crystals (whose spectra we took from memory), and no efficiency was set against a measured one."}, "notes": ["Strongest means of largest area. Widths aren't calculated, and a narrow line may stand taller.", "Only a few kinds of bond are examined in naming a mode's motion, so it may also stretch others.", "The vibrations are calculated without spin–orbit coupling, which can shift them with such heavy atoms.", "The remaining notes are on the crystal's structure and ground state.", "With spin–orbit coupling a gap in r²SCAN is usually too narrow, so it needn't be nearer the real one than the gap without."], "caution": "Some of these results are doubtful; see the notes after them.", "values": {"lines_allowed_by_symmetry": 6, "strongest_line_cm-1": 169, "strongest_line_percent_of_area": 69, "strongest_line_efficiency_1e-9_per_cm_per_sr": 390, "total_efficiency_1e-9_per_cm_per_sr": 570, "lines": [{"frequency_cm-1": 40, "symmetry": "Eg", "area_percent_of_strongest": null, "kinetic_energy_and_motion": "Bi 74%, F 26%"}, {"frequency_cm-1": 132, "symmetry": "Eg", "area_percent_of_strongest": 12, "kinetic_energy_and_motion": "F 74%, Bi 26%"}, {"frequency_cm-1": 169, "symmetry": "A1g", "area_percent_of_strongest": 100, "kinetic_energy_and_motion": "Bi 79%, F 21%"}, {"frequency_cm-1": 234, "symmetry": "A1g", "area_percent_of_strongest": 25, "kinetic_energy_and_motion": "F 79%, Bi 21%"}, {"frequency_cm-1": 430, "symmetry": "B1g", "area_percent_of_strongest": 7, "kinetic_energy_and_motion": "O 100%; stretches Bi–O"}, {"frequency_cm-1": 516, "symmetry": "Eg", "area_percent_of_strongest": "<1", "kinetic_energy_and_motion": "O 100%; stretches Bi–O"}], "optical_modes_by_where_symmetry_allows_them": {"Raman": "2A1g + B1g + 3Eg", "infrared": "2A2u + 2Eu"}, "mean_electronic_permittivity": 4.57}, "structure": {"origin_choice": 2, "cell": {"a": 3.741, "c": 6.217}, "sites": [["Bi", "2c", 0.25, 0.25, 0.2077], ["O", "2a", 0.75, 0.25, 0], ["F", "2c", 0.25, 0.25, 0.6531]], "relaxed_in": "r²SCAN", "starting_structure": "a measured one from the Crystallography Open Database"}, "ground_state": {"method": "r²SCAN", "program": "our DFT code", "energy_above_hull_meV_per_atom": 0, "magnetic_order": "none"}, "repeats": [{"of": "the Raman spectrum", "report": ["Where the record gives no value, any figure that this repeat has for it isn't a value either.", "The force constants were calculated again, by displacements in VASP with r²SCAN, on the first calculation's structure, with no atom relaxed again. The highest mode lies at 538 cm⁻¹. The line at 169 cm⁻¹ moves to 169. Both programs then gave strengths in PBEsol, VASP from the permittivity with the atoms moved along a mode, and VASP's is 1.00 times our DFT code's for the line at 169 cm⁻¹. With the new frequencies, the strongest line is then at 169 cm⁻¹, and has an efficiency of 390 × 10⁻⁹ per cm and steradian. VASP repeated the strength of one line alone, and any other line keeps the first calculation's, at its new frequency. Each line's motion is the first calculation's, so a different mixing of the modes of one symmetry would go unseen. A repeated strength is our DFT code's in r²SCAN, scaled by the two programs' ratio in PBEsol, so an error that our DFT code makes only in r²SCAN would go unseen.", "A value that rests on strengths which weren't repeated (here the scattering efficiency of all the Raman lines above 50 cm⁻¹, longitudinal ones aside; the share of the strongest Raman line in the spectrum's area) isn't checked by this."], "run_times": {"this_calculation": ["Our DFT code, PBEsol DFPT Raman tensors and χ⁽²⁾ with their ground state (6 atoms, 75 k-points, 196-point k-mesh for the density and further k-points of its own for the field's response): 11 s on 16 vCPUs (AMD EPYC)."]}}], "notes_on_the_results": {"notes": ["Its lines under 50 cm⁻¹ aren't counted among the strongest, in the shares or in the efficiencies. They lie close to the laser's own line, and their areas go nearly as the inverse square of an unsure frequency. As calculated, and in percent of the strongest line above 50 cm⁻¹, the area is 138 at 40 cm⁻¹.", "In the vibration at 169 cm⁻¹, with the largest move of an atom taken as 0.1 Å, the first-order changes of length include +0.03 Å for Bi–O (2.27 Å long).", "The lowest frequency is too near zero to tell whether the crystal would distort, since for such a vibration a real one under 35 cm⁻¹ can't be told from an imaginary one.", "An imaginary mode, Eu at 17i cm⁻¹, isn't Raman-active, and so isn't among the lines.", "Its harmonic spectrum, by frozen waves, has a mode of 54i cm⁻¹ at M, so the crystal may distort at 0 K, and all of this is for the undistorted structure.", "The remaining notes are on the crystal's structure and ground state.", "Without spin–orbit coupling, a wide gap in r²SCAN of an oxide of Bi is typically within about 10% of the measured edge of absorption."]}, "run_times": {"this_property": ["Our DFT code, r²SCAN DFPT Γ-point phonons, permittivity and Born charges with their ground state (6 atoms, 100 k-points, further k-points of its own for the field's response): 23 s on 4 vCPUs (AMD EPYC).", "Our DFT code, r²SCAN DFPT Γ-point phonons with their ground state (6 atoms, 384 k-points): 15 s on 16 vCPUs (AMD EPYC).", "Our DFT code, r²SCAN DFPT Raman tensors and χ⁽²⁾ with their ground state (6 atoms, 75 k-points, 144-point k-mesh for the density and further k-points of its own for the field's response): 15 s on 16 vCPUs (AMD EPYC).", "Together these used 9.5 vCPU-minutes."]}}